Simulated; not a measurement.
{"formula": "Cs2RbKBr4", "space_group": "P2/m", "property": "effective masses", "method": {"name": "r²SCAN+rVV10 without spin–orbit coupling or phonons, as the bare bands' conductivity masses, averaged over each edge's carriers at 300 K", "program": "The DFT code and BoltzTraP2 26.3.1", "known_error": "We have no test on bands as narrow as its holes', whose masses depend strongly on the functional, and whose real carriers often hop as small polarons, while in our tests the electrons' masses of 12 semiconductors were 8% off HSE06's."}, "notes": ["A carrier's mass is the harmonic mean over directions.", "The distance to the next band is the least at one k-point, among the states within 0.1 eV of the edge.", "The remaining notes are on the crystal's structure and ground state.", "The gap of a halide in r²SCAN+rVV10 is typically 25 to 35% too narrow, by our tests."], "structure": {"cell": {"a": 8.479, "b": 4.893, "c": 8.59, "beta": 109.18}, "sites": [["Cs", "1a", 0, 0, 0], ["Cs", "1e", 0.5, 0.5, 0], ["Rb", "1f", 0, 0.5, 0.5], ["K", "1g", 0.5, 0, 0.5], ["Br", "2m", 0.2492, 0, 0.7296], ["Br", "2n", 0.2635, 0.5, 0.2738]], "relaxed_in": "r²SCAN+rVV10", "starting_structure": "a calculated one from the Alexandria database"}, "values": {"electron_mass_mₑ": 0.39, "electron_density_of_states_mass_mₑ": 0.38, "effective_density_of_conduction_states_at_300_K_per_cm3": 5.9e+18, "conduction_bottom_at": "Γ", "distance_to_the_next_conduction_band_eV": 0.6, "hole_mass_mₑ": 3.5, "hole_masses_by_direction_mₑ": {"at 4° from a": 3.3, "along b": 3.5, "at 4° from the normal to the ab plane": 3.6}, "hole_density_of_states_mass_mₑ": 6.9, "effective_density_of_valence_states_at_300_K_per_cm3": 4.5e+20, "valence_top_at": "Γ", "distance_to_the_next_valence_band_eV": 0.0}, "ground_state": {"method": "r²SCAN+rVV10", "program": "dft", "energy_above_hull_meV_per_atom": 30, "magnetic_order": "none"}, "run_times": {"this_property": ["r²SCAN+rVV10 single point with band energies (8 atoms, 32 k-points, bands at 46 k-points): 17 s on 4 vCPUs (Intel Xeon).", "r²SCAN+rVV10 single point with band energies, 5 runs (8 atoms, 32 k-points): from 5 s (bands at 92 k-points) to 15 s (bands at 320 k-points) on 16 vCPUs (Intel Xeon), summing to 48 s.", "BoltzTraP2, band interpolation and Boltzmann transport (8 atoms, 11 bands, 649 irreducible k-points): 17 s on 4 vCPUs (AMD EPYC).", "Together these used 15 vCPU-minutes."]}}